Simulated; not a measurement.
{"subject": "Segregation of W in place of Sc to the Σ11 (113)[1-10] symmetric tilt boundary of Al3Sc (L12)", "series": ["Guests in place of Sc at the Σ11 (113)[1-10] symmetric tilt boundary of Al3Sc (L12), in which the guest changes", "W in place of Sc at the grain boundaries of Al3Sc (L12), in which the boundary changes"], "method": "Plane-wave PAW r²SCAN, at a cutoff of 330 eV, with no spin–orbit coupling, zero-point energy or entropy. The periodic cell has 176 sites and one guest for every 1.11 nm² of the boundary, 10.0 Å from its images. Its size is fixed, and its second boundary, whose atoms are held, is 13.8 Å away. The learned potential PET-MAD proposed forms at the boundary from 34 starts. r²SCAN relaxed 4 of those forms, mostly the likeliest to be lowest. The perfect crystal, in a cell of 108 sites, was searched likewise. Throughout, the perfect crystal included, the guest replaces one Sc atom. It may prefer another sort of site, which isn't compared here. A guest beside a vacancy wasn't tried, and a large one may lie lower there. Relaxations ran to 0.015 eV/Å, looser than the program's default, on 4 k-points with a Gaussian smearing of 0.25 eV. Each energy is a single point on 18 k-points, at a smearing of 0.15 eV, with a search for lower electronic states, extrapolated to no smearing. In those the program solves a few k-points and interpolates to the rest, which isn't its default, and the search's trials take a coarser mesh. The other cells' meshes are about as dense. The other methods are such single points on r²SCAN's lowest structures, scaled to their own volume of Al3Sc: PBEsol (330 eV, lengths × 0.9961) and RPBE (330 eV, lengths × 1.0128). Neighbours are an element's atoms up to 1.25 times as far as its nearest. A segregation energy is a form's energy less that of the guest's lowest form in the perfect crystal, so a negative one means that the boundary binds it. Whether the guest would dissolve or precipitate isn't tested.", "known_errors": "In our tests on 6 cases in conducting compounds, twice the area moved the lowest segregation energy by 0.03 eV on average (3% of the mean size, and at most 0.05 eV), and the change in the work of separation by 0.02 eV on average (2% of the mean size, and at most 0.03 eV). Harder searches on other potentials found a form over 0.05 eV lower, in the bulk or at the boundary, in 1 of 20 random cases, and on the faces in 1 of 20. The wider cells were of NiAl, RuAl and TiN, the searches were in those, ZrN and TaN, and neither had a silicide or an antisite.", "lab_check": "Too few measurements could be compared to pass or fail our segregation energies in conducting compounds. Against the only one, a loosely measured free energy in NiAl, r²SCAN bound the guest too strongly, by 438% of the measured size.", "clean_boundary": {"method": "r²SCAN", "crystal": "L12", "sigma": 11, "disorientation_deg": 50.48, "energy_J_m2": 0.538, "excess_volume_A": 0.29, "work_of_separation_J_m2": 2.57, "roomiest_hole_radius_A": 2.23, "roomiest_hole_radius_in_the_bulk_A": 2.04, "repeat_in_coincidence_cells": 1, "found_by": "A search of 1,468 trials on interatomic potentials, ranked by the learned PET-MAD, varied the grains' slide, the boundary's number of atoms and its repeat, at the crystal's composition. r²SCAN relaxed the lowest candidates, and this is the lowest of those that ended soundly, or the simplest that ties with it."}, "in_the_perfect_crystal": [{"form": "in place of Sc", "r²SCAN": {"site_without_the_guest": {"neighbours": "12 Al at a mean 2.89 Å", "Voronoi_volume_A3": 17.1}, "guest_to_neighbours_A": {"Al": [2.84, 2.84, 2.84, 2.84, 2.84, 2.84, 2.84, 2.84, 2.84, 2.84, 2.84, 2.84]}, "guest_Voronoi_volume_A3": 16.2, "largest_move_of_the_host_A": 0.05, "guest_Bader_charge_e": -2.49}}], "at_the_boundary": [{"form": "in place of Sc, 1.5 Å from the plane", "such_places_per_nm2": 3.61, "r²SCAN": {"site_without_the_guest": {"neighbours": "10 Al at a mean 2.91 Å and 1 Sc at a mean 2.94 Å", "Voronoi_volume_A3": 18.3}, "guest_to_neighbours_A": {"Al": [2.67, 2.67, 2.71, 2.76, 2.77, 2.79, 2.8, 2.99, 2.99, 3.12], "Sc": [2.94]}, "guest_Voronoi_volume_A3": 16.7, "largest_move_of_the_host_A": 0.16, "guest_Bader_charge_e": -2.85, "segregation_energy_eV": -0.88}}, {"form": "in place of Sc, 2.6 Å from the plane", "such_places_per_nm2": 3.61, "r²SCAN": {"site_without_the_guest": {"neighbours": "12 Al at a mean 2.90 Å", "Voronoi_volume_A3": 17.3}, "guest_to_neighbours_A": {"Al": [2.8, 2.81, 2.81, 2.81, 2.82, 2.83, 2.84, 2.84, 2.84, 2.84, 2.97, 2.98]}, "guest_Voronoi_volume_A3": 16.3, "largest_move_of_the_host_A": 0.07, "guest_Bader_charge_e": -2.41, "segregation_energy_eV": -0.4}}, {"form": "in place of Sc, 3.8 Å from the plane (the tightest site)", "such_places_per_nm2": 3.61, "r²SCAN": {"site_without_the_guest": {"neighbours": "12 Al at a mean 2.89 Å", "Voronoi_volume_A3": 17.1}, "guest_to_neighbours_A": {"Al": [2.82, 2.82, 2.82, 2.84, 2.84, 2.84, 2.84, 2.84, 2.85, 2.85, 2.86, 2.86]}, "guest_Voronoi_volume_A3": 16.2, "largest_move_of_the_host_A": 0.06, "guest_Bader_charge_e": -2.58, "segregation_energy_eV": -0.26}}, {"form": "in place of Sc, on the plane (the roomiest site)", "such_places_per_nm2": 1.81, "r²SCAN": {"site_without_the_guest": {"neighbours": "12 Al at a mean 2.95 Å", "Voronoi_volume_A3": 18.6}, "guest_to_neighbours_A": {"Al": [2.81, 2.82, 2.86, 2.86, 2.88, 2.88, 2.88, 2.88, 2.93, 2.94, 2.94, 2.95]}, "guest_Voronoi_volume_A3": 17.2, "largest_move_of_the_host_A": 0.09, "guest_Bader_charge_e": -1.89, "segregation_energy_eV": 0.31}}], "lowest_form": {"segregation_energy_eV": {"r²SCAN": -0.88, "PBEsol": -0.81, "RPBE": -0.8}, "agreement": "The methods agree on the sign. In r²SCAN, PBEsol and RPBE the boundary binds the guest. They span 0.08 eV, or 9% of the largest."}, "cohesion": {"method": "The cell is parted at the weakest cut that was found for the clean boundary (others may be as weak) by 13 Å of vacuum, with a dipole correction, and relaxed. The change in the work of separation is the guest's energy on the faces less that in its lowest form at the boundary (Rice and Wang's measure), so a positive one strengthens it and a negative one embrittles it. This is ideal brittle parting, with no plasticity, and it matters only as far as the guest gathers there. r²SCAN relaxed 3 of the potential's forms on the faces.", "lab_check": "Too few measurements could be compared to pass or fail our changes to cohesion in conducting compounds. r²SCAN had the right sign for 0 of 2 guests that mechanical tests find to strengthen NiAl's boundaries, or for 2 of 2 with the guest left where the cut finds it. No other compound was checked.", "with_the_guest_in_its_lowest_form_on_or_just_under_either_face": {"form": "in place of Sc, 2.7 Å beneath the outermost plane of a face that ends in Al and Sc", "r²SCAN": {"site_without_the_guest": {"neighbours": "12 Al at a mean 2.89 Å", "Voronoi_volume_A3": 17.0}, "guest_to_neighbours_A": {"Al": [2.68, 2.68, 2.71, 2.79, 2.79, 2.79, 2.8, 2.88, 2.89, 2.97, 2.98, 3.0]}, "guest_Voronoi_volume_A3": 15.9, "largest_move_of_the_host_A": 0.21, "guest_Bader_charge_e": -2.94, "change_in_work_function_eV": 0.11, "segregation_energy_eV": -0.67}, "change_in_work_of_separation_eV_per_guest": {"r²SCAN": 0.21, "PBEsol": 0.2, "RPBE": 0.17}, "at_this_coverage": {"r²SCAN": {"J_m2": 0.03, "percent_of_the_clean_work": 1.2}}, "agreement": "The methods agree on the sign. In r²SCAN, PBEsol and RPBE it raises the work of separation of the boundary. They span 0.04 eV, or 19% of the largest."}, "with_the_guest_left_where_that_cut_finds_it": "That cut misses the guest, which stays 1.5 Å under a face."}, "structure": {"about": "The lowest form at the boundary, relaxed in r²SCAN, in Å, from the guest outwards. The boundary is normal to z.", "cell": [[11.559, 0.0, 0.0], [-2.89, 9.584, 0.0], [0.0, 0.0, 27.679]], "atoms": "W 0.00 0.00 0.00; Al -1.43 -0.38 -2.21; Al 1.43 -0.39 -2.21; Al 0.00 -2.56 -0.90; Al 1.41 2.20 -0.89; Al -1.41 2.20 -0.90; Al -2.78 0.04 0.31; Al 2.78 0.04 0.31; Sc 0.00 0.09 2.94; Al -1.45 -2.08 1.57; Al 1.46 -2.08 1.58; Al 0.00 2.69 1.58; Sc 0.00 1.80 -3.43; Sc -2.89 -2.54 -0.99; Sc 2.89 -2.55 -0.99; Al -2.92 0.10 3.06; Al 2.92 0.09 3.06; Sc -2.90 2.64 1.63; Sc 2.90 2.65 1.64; Al 0.00 -0.82 -4.67; Al 1.44 -3.01 -3.43; Al -1.44 -3.01 -3.43; Al 2.89 1.78 -3.41; Al -2.89 1.79 -3.41; Al -4.31 -0.38 -2.20; Al 0.00 -2.56 4.13; Al 4.32 -0.38 -2.20; Al 0.00 4.39 -2.16; Al -1.43 -4.68 0.28; Al -4.30 2.25 -0.92; Al 1.47 -4.70 0.29; Al 4.30 2.25 -0.91; Al 1.44 2.28 4.15; Al -1.44 2.28 4.15; Al 4.28 -2.09 1.61; Al -4.28 -2.09 1.62; Sc 2.89 -0.83 -4.66; Sc -2.88 -0.83 -4.66; Al -1.43 -0.36 5.45; Al 1.43 -0.36 5.44; Sc 2.88 4.38 -2.19; Sc -2.87 4.41 -2.18; Sc -2.88 -2.51 4.23; Sc 2.88 -2.51 4.22; Al 1.45 -4.69 2.97; Al -1.46 -4.69 2.98; Sc -5.78 0.06 0.17; Al -1.44 1.36 -5.90; Al 1.45 1.36 -5.90; Al -1.44 3.96 -4.67; Al 1.44 3.96 -4.67; Al -4.34 -3.01 -3.43; Al 4.34 -3.01 -3.43; Al -4.33 -4.70 0.27; Al 4.31 -4.72 0.28; Al 5.78 -2.59 -0.93; Al -4.33 2.29 4.18; Al 4.34 2.29 4.18; Sc -5.78 0.08 3.10; Al -5.78 2.76 1.63; Sc 0.00 -3.44 -5.90; Sc 0.00 1.82 6.66; Sc -5.78 1.79 -3.38; Al -4.33 -0.37 5.48; Al 4.33 -0.37 5.48; Al 0.00 4.43 5.42; Al -4.31 -4.68 2.98; Al 4.33 -4.68 2.97; Al -1.45 -1.26 -7.13; Al 1.45 -1.26 -7.13; Al -2.89 -3.44 -5.89; Al 2.89 -3.44 -5.89; Al -4.33 1.36 -5.89; Al 4.34 1.36 -5.89; Al 1.44 -2.98 6.68; Al -1.44 -2.98 6.68; Al 5.78 -0.82 -4.66; Al -2.88 1.81 6.66; Al 2.89 1.80 6.66; Al -4.33 3.96 -4.66; Al 4.34 3.96 -4.66; Al -5.78 4.40 -2.17; Al 5.78 -2.58 4.18; Sc 2.89 4.42 5.45; Sc -2.89 4.43 5.44; Al 0.00 -0.80 7.92; Sc 0.00 3.53 -7.16; Al -4.33 -1.26 -7.13; Al 4.33 -1.26 -7.13; Al 0.00 0.92 -8.40; Sc -2.88 -0.80 7.92; Sc 2.89 -0.81 7.92; Al -2.89 3.53 -7.15; Al 2.89 3.53 -7.15; Al -4.34 -2.98 6.68; Al 4.34 -2.98 6.68; Sc -2.89 0.92 -8.37; Sc 2.89 0.92 -8.37; Sc 5.78 -3.44 -5.90; Al -1.44 3.98 7.92; Al 1.45 3.98 7.92; Sc -5.78 1.81 6.67; Al -5.78 4.43 5.44; Al -1.44 -3.87 -8.35; Al 1.45 -3.87 -8.35; Al -1.44 1.38 9.15; Al 1.45 1.37 9.15; Sc 0.00 -1.72 -9.59; Sc 0.00 -3.42 9.15; Sc -5.78 3.53 -7.16; Al 5.78 -0.80 7.94; Al -4.33 3.98 7.92; Al 4.34 3.98 7.92; Al -4.34 -3.87 -8.35; Al 4.34 -3.87 -8.35; Al -2.89 -3.43 9.14; Al 2.89 -3.43 9.14; Al -2.89 -1.66 -9.65; Al 2.89 -1.66 -9.65; Al -4.33 1.38 9.16; Al 4.34 1.38 9.16; Al -1.45 3.06 -9.65; Al -5.78 0.92 -8.39; Al 1.46 3.06 -9.65; Al -1.44 -1.24 10.39; Al 1.45 -1.24 10.39; Al -1.43 0.45 -10.86; Al 1.44 0.45 -10.86; Sc 0.00 3.54 10.42; Al -4.32 3.06 -9.65; Al 4.33 3.06 -9.65; Al -4.33 -1.25 10.39; Sc 5.78 -1.72 -9.59; Al 4.33 -1.25 10.39; Sc 5.78 -3.42 9.15; Al -2.89 3.55 10.41; Al 2.89 3.55 10.41; Al 0.00 -4.31 -10.82; Al 0.00 0.93 11.65; Al -4.34 0.45 -10.86; Al 4.35 0.45 -10.86; Sc -2.89 -4.31 -10.74; Sc 2.89 -4.31 -10.74; Sc -2.89 0.93 11.63; Sc 2.89 0.93 11.63; Al -1.44 -3.86 11.61; Al 1.44 -3.86 11.61; Sc -5.78 3.54 10.42; Al -1.41 -2.14 -12.21; Al 1.41 -2.14 -12.21; Al 0.00 2.58 -12.21; Sc -2.89 2.71 -12.21; Sc 2.89 2.71 -12.21; Sc 0.00 -1.71 12.85; Al -4.33 -3.86 11.61; Al 4.34 -3.86 11.61; Al 5.78 -4.31 -10.82; Al -5.78 0.93 11.65; Al -4.37 -2.14 -12.21; Al 4.37 -2.14 -12.21; Al -2.89 -1.66 12.91; Al 2.89 -1.66 12.91; Al -1.45 3.07 12.91; Al 1.46 3.07 12.91; Al -1.43 0.45 -13.56; Al 1.44 0.45 -13.56; Al -5.78 2.58 -12.21; Al -4.32 3.07 12.91; Al 4.33 3.07 12.91; Sc 5.78 -1.71 12.85; Al -4.34 0.45 -13.56; Al 4.35 0.45 -13.56; Al 0.00 -4.31 -13.60; Sc -2.89 -4.31 -13.68; Sc 2.89 -4.31 -13.68; Al 5.78 -4.31 -13.60"}, "run_times": ["relaxations with the learned potential PET-MAD, which propose the guest's sites, 3 runs (108 to 176 atoms): 73 to 139 s each on 16 vCPUs (AMD EPYC).", "r²SCAN relaxation, 13 runs (108 to 176 atoms): 29 to 1,114 s each on 8 vCPUs (AMD EPYC, AMD EPYC 9755, Intel Xeon).", "r²SCAN single point, with a search for lower electronic states, in the DFT code, 2 runs (108 atoms): 216 to 308 s each on 8 vCPUs (AMD EPYC).", "PBEsol stresses of the perfect crystal, for its lattice, in the DFT code (4 atoms): 5 s on 16 vCPUs (AMD EPYC).", "PBEsol single point, with a search for lower electronic states, in the DFT code, 2 runs (108 atoms): 117 to 139 s each on 8 vCPUs (AMD EPYC).", "RPBE stresses of the perfect crystal, for its lattice, in the DFT code (4 atoms): 5 s on 16 vCPUs (AMD EPYC).", "RPBE single point, with a search for lower electronic states, in the DFT code, 2 runs (108 atoms): 106 to 137 s each on 8 vCPUs (AMD EPYC).", "r²SCAN single point, with a search for lower electronic states, in the DFT code, 7 runs (176 atoms): 599 to 1,836 s each on 16 vCPUs (AMD EPYC, Intel Xeon).", "PBEsol single point, with a search for lower electronic states, in the DFT code, 4 runs (176 atoms): 410 to 1,310 s each on 16 vCPUs (Intel Xeon).", "RPBE single point, with a search for lower electronic states, in the DFT code, 4 runs (176 atoms): 221 to 732 s each on 16 vCPUs (AMD EPYC, Intel Xeon).", "r²SCAN single point, with a search for lower electronic states, in the DFT code (176 atoms): 45 s on one H200.", "PBEsol single point, with a search for lower electronic states, in the DFT code (176 atoms): 28 s on one H100.", "RPBE single point, with a search for lower electronic states, in the DFT code (176 atoms): 25 s on one H100."]}